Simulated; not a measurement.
{"formula": "Sc3MgZr4", "space_group": "P-1", "property": "Bader charges", "method": {"name": "r²SCAN, with Bader's analysis of the density", "program": "our DFT code", "known_error": "In our tests on over 100 crystals, our DFT code's and VASP's mean charges of an element differed by 0.01 e in the median, and by about 0.3 e at most, in perchlorates, where our DFT code's match a calculation with all the electrons."}, "notes": ["Sites are numbered by element in the order of the structure's list, and are given only where an element's atoms differ by 0.05 e or more.", "A Bader charge is not an oxidation state: in a salt it's usually smaller, and in an alloy it also counts how the atoms share the space.", "Our own script averages the atoms' charges, and gives any maximum of the density on a bond between two like atoms of a non-metal or metalloid to those atoms.", "Electrons between the atoms, as in an electride, count as an atom's unless the density has a maximum there."], "structure": {"cell": {"a": 3.132, "b": 6.159, "c": 10.488, "alpha": 103.78, "beta": 90.81, "gamma": 103.86}, "sites": [["Sc", "1a", 0, 0, 0], ["Sc", "2i", 0.0997, 0.6463, 0.7391], ["Mg", "1e", 0.5, 0.5, 0], ["Zr", "2i", 0.1903, 0.8784, 0.2522], ["Zr", "2i", 0.3618, 0.2367, 0.5149]], "relaxed_in": "r²SCAN", "starting_structure": "a calculated one from the Alexandria database"}, "values": {"mean_charges_e": {"Sc": 0.83, "Mg": 0.76, "Zr": -0.81}, "charges_of_unlike_sites_e": {"Sc1": 0.35, "Sc2": 1.07, "Zr1": -1.35, "Zr2": -0.28}, "mean_basin_volumes_Å3": {"Sc": 17.7, "Mg": 14.2, "Zr": 30.7}}, "ground_state": {"method": "r²SCAN", "program": "our DFT code", "energy_above_hull_meV_per_atom": 78, "magnetic_order": "none"}, "run_times": {"this_property": ["Our DFT code, r²SCAN single point with Bader charges (8 atoms, 512 k-points): 24 s on 16 vCPUs (AMD EPYC)."]}}